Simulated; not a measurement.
{"formula": "Ta3Mn3C", "space_group": "I4_1md", "property": "relaxed structure and formation energy", "method": {"name": "r²SCAN", "program": "dft", "known_error": "On magnetic metals in our tests, it missed measured formation enthalpies by 0.08 eV per atom and volumes by 2% on average. Its competing phases and elements may have used any of our builds. Put on one zero, their energies agreed within 0.13 meV per atom in nine of ten, but about one magnetic run in fifty ended in another state."}, "notes": ["A learned potential took the relaxation's first steps, and DFT finished it. No distortion of lower symmetry was looked for, except any that an order of spins or orbitals brings, so the crystal may be unstable against one.", "The values with spin–orbit coupling rest on a further run, with no atom moved and the spins started along c. All the others leave it out.", "The hull is built from a list of measured and predicted phases of these elements, in the same method. Most of those were relaxed by a learned potential and then loosely by DFT, which in a few left the potential's cell as it was.", "In our tests the cohesive energies of 22 transition metals missed by 0.4 eV per atom on average, and a compound carries its elements' errors in proportion.", "The states at the Fermi level are averaged over about 0.1 eV.", "A label such as Ta1 counts that element's sites, in the structure's order.", "Our list of phases has no other structure of this formula, so none was compared.", "r²SCAN can give a metal moments that are too large, or that the real one lacks, and can choose the wrong order.", "r²SCAN's large moments on Mn made several metals' volumes over 5% too large in our tests."], "values": {"formation_energy_eV_per_atom": -0.317, "energy_above_hull_meV_per_atom": 20, "cohesive_energy_eV_per_atom": 6.2, "band_gap_eV": 0.0, "states_at_fermi_level_per_eV_per_atom": 0.37, "unenhanced_sommerfeld_coefficient_mJ_per_K2_per_mol_of_atoms": 0.88, "density_g_per_cm3": 12.21, "volume_Å3_per_atom": 13.98, "magnetic_order": "ferrimagnetic", "kind_of_order_is_decided_in_this_method": true, "net_moment_μB_per_formula_unit": 2.23, "formation_energy_with_spin_orbit_eV_per_atom": -0.323, "band_gap_with_spin_orbit_eV": 0.0, "states_at_fermi_level_with_spin_orbit_per_eV_per_atom": 0.39, "dimensions_of_bonding": 3, "is_polar": true, "nearest_neighbours_Å": {"Ta–C": 2.17, "Mn–Mn": 2.4}, "neighbours": {"Ta1, Ta2 and Ta3": "2 C at 2.17 to 2.20 Å (134 to 145° apart), 6 Mn at 2.75 to 3.13 Å and 8 Ta at 3.02 to 3.19 Å", "Mn1": "6 Mn at 2.57 to 2.75 Å and 6 Ta at 2.75 to 3.00 Å", "Mn2": "6 Mn at 2.40 to 2.58 Å and 6 Ta (3 at 2.94, 1 at 3.00 and 2 at 3.05 Å) [icosahedron]", "Mn3": "6 Mn at 2.40 to 2.64 Å and 6 Ta at 2.80 to 3.13 Å", "C": "6 Ta (2 at 2.17, 3 at 2.18 and 1 at 2.20 Å) [CTa₆ octahedron, angles 88 to 94°]"}, "lowest_mixture_of_other_formulas": [{"formula": "Ta2C", "space_group": "P-3m1", "share_of_atoms": 0.429, "formation_energy_eV_per_atom": -0.698, "structure_is_from": "the Materials Project"}, {"formula": "TaMn", "space_group": "Pm-3m", "share_of_atoms": 0.286, "formation_energy_eV_per_atom": -0.131, "structure_is_by_analogy": true}, {"formula": "Mn", "share_of_atoms": 0.286}], "energy_above_that_mixture_meV_per_atom": 20}, "structure": {"cell": {"a": 8.214, "c": 11.606}, "sites": [["Ta", "4a", 0, 0, 0], ["Ta", "4a", 0, 0, 0.3807], ["Ta", "16c", 0.1865, 0.1884, 0.1801], ["Mn", "8b", 0, 0.1675, 0.5961], ["Mn", "8b", 0, 0.2388, 0.8114], ["Mn", "8b", 0, 0.3414, 0.0049], ["C", "8b", 0, 0.2466, 0.3063]], "relaxed_in": "r²SCAN", "before_relaxation": {"source": "a guess, made by putting other elements into a known structure and scaling its cell", "space_group": "Fd-3m", "origin_choice": 2, "cell": {"a": 11.425}, "sites": [["Ta", "48f", 0.4266, 0.125, 0.125], ["Mn", "16c", 0, 0, 0], ["Mn", "32e", 0.2038, 0.2038, 0.2038], ["C", "16d", 0.5, 0.5, 0.5]]}}, "notes_on_the_results": {"notes": ["The crystal's relaxation began in space group Fd-3m with 28 atoms in the primitive cell, and didn't keep that symmetry.", "The formation energy is relative to bcc Ta, antiferromagnetic δ-Mn (lower in r²SCAN than its usual form) and graphite."]}, "run_times": {"relaxation_and_ground_state": ["The learned potential PET-OMat, first guess at the structure, which DFT may not use (28 atoms): 11 s on 4 vCPUs (AMD EPYC).", "r²SCAN single point, 3 runs (28 atoms): from 11 s (5×5×5 k-mesh, light settings) to 56 s (3×3×3 k-mesh, spin-polarised) on 4 vCPUs (Intel Xeon), summing to 1.8 min.", "r²SCAN single point, 52 runs (spin-polarised): from 13 s to 4.9 min (both of those: 28 atoms, 5×5×5 k-mesh, light settings) on 16 vCPUs (Intel Xeon), summing to 53 min.", "r²SCAN relaxation, 12 runs (28 atoms, 5×5×5 k-mesh, spin-polarised): from 41 s (9 steps) to 6.7 min (7 steps) on 16 vCPUs (Intel Xeon), summing to 30 min.", "r²SCAN single point, 2 runs (28 atoms, 5×5×5 k-mesh, spin-polarised, light settings): 42 s to 5.2 min each on 16 vCPUs (Intel Xeon).", "r²SCAN single point with band energies (28 atoms, 6×6×6 k-mesh, bands at 59 k-points, spin-polarised): 2.7 min on 16 vCPUs (Intel Xeon).", "r²SCAN single point with density of states (28 atoms, 75 k-points, 600-point k-mesh for the density of states, spin-polarised): 1.9 min on 16 vCPUs (Intel Xeon).", "r²SCAN+SOC single point with density of states (28 atoms, 75 k-points, 600-point k-mesh for the density of states): 3.3 min on 16 vCPUs (Intel Xeon).", "Together these used 26 vCPU-hours."]}}